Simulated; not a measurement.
{"formula": "Rh5Ga4Ge", "space_group": "P4/mmm", "property": "orbital make-up of the electronic states", "method": {"name": "r²SCAN, with Löwdin's projections of the states", "program": "our DFT code", "known_error": "In our tests on 61 crystals, our DFT code and VASP agreed within 0.05 eV on a centre and 1 point on a share nine times in ten, but another choice of orbitals often changes a share by 10 to 60% of itself, and typically moves a centre by 0.1 eV, or by 0.3 for an early metal's d and 0.7 for a metal's p."}, "notes": ["Our DFT code projects the states on free atoms' orbitals, made orthogonal by Löwdin's method, and our own script averages over energy, so counts and shares are approximate.", "A shell's centre is the mean energy of the middle 80% of its filled states, over all its element's atoms, and its marks are the means around their 10% and 90% points. Its count includes its share of the bonds, so a formally empty shell has one too.", "Energies are from the Fermi level, and states are counted down to −12 eV, or −17 for Ga 4s, Ga 4p, Ge 4s and Ge 4p. A shell may have gaps between its marks, so its centre is a mean and needn't be a level. Weight in a distant band can pull a mark far out, and the centre too.", "Densities of states are of both spins, and are converged to about 5%, except beside narrow peaks and in dips. Those at the Fermi level are averaged over about 0.1 eV, so beside a steep edge they take in its tail.", "The rest of the states lies in shells that aren't named, such as most elements' outer s, or in no orbital, as between the atoms. Most metals' empty p shells aren't projected on, so their neighbours' counts and shares take in part of that weight."], "values": {"filled_shells": {"Rh 4d": {"electrons_per_atom": 8.4, "centre_eV": -3.16, "lower_mark_eV": -5.7, "upper_mark_eV": -1.4}, "Ga 4s": {"electrons_per_atom": 1.0, "centre_eV": -8.19, "lower_mark_eV": -10.3, "upper_mark_eV": -4.5}, "Ga 4p": {"electrons_per_atom": 2.0, "centre_eV": -4.88, "lower_mark_eV": -8.9, "upper_mark_eV": -1.8}, "Ge 4s": {"electrons_per_atom": 1.4, "centre_eV": -9.73, "lower_mark_eV": -12.3, "upper_mark_eV": -2.7}, "Ge 4p": {"electrons_per_atom": 2.5, "centre_eV": -5.14, "lower_mark_eV": -8.9, "upper_mark_eV": -1.7}}, "states_at_the_fermi_level_per_eV_per_atom": 0.36, "mean_states_per_eV_per_atom_in_ranges_from_the_fermi_level": {"−1.5 to 0 eV": 0.32, "−0.3 to 0 eV": 0.33, "0 to 0.3 eV": 0.41, "0 to 1.5 eV": 0.45}, "shares_at_the_fermi_level_percent": {"Rh 4d": 65, "Ga 4p": 16, "Ge 4p": 7, "Ga 4s": 6, "Ge 4s": 2, "the rest": 5}, "states_at_the_fermi_level_per_eV_per_atom_of_its_element": {"Rh 4d": 0.47, "Ga 4s": 0.05, "Ga 4p": 0.14, "Ge 4s": 0.076, "Ge 4p": 0.25}}, "structure": {"cell": {"a": 2.95, "c": 15.716}, "sites": [["Rh", "1a", 0, 0, 0], ["Rh", "2g", 0, 0, 0.1963], ["Rh", "2g", 0, 0, 0.3978], ["Ga", "2h", 0.5, 0.5, 0.0984], ["Ga", "2h", 0.5, 0.5, 0.2957], ["Ge", "1d", 0.5, 0.5, 0.5]], "relaxed_in": "r²SCAN", "starting_structure": "a calculated one from the Alexandria database"}, "ground_state": {"method": "r²SCAN", "program": "our DFT code", "energy_above_hull_meV_per_atom": 63, "magnetic_order": "none"}, "notes_on_the_results": {"notes": ["Within 1.5 eV of the Fermi level the density of states, per eV and atom and averaged over about 0.1 eV, is highest (0.71) at the lower end of that range. Within 1.5 eV of the Fermi level it is lowest (0.24) at −0.80 eV."]}, "run_times": {"this_property": ["Our DFT code, r²SCAN single point with density of states (10 atoms, 432 k-points, 2,420-point k-mesh for the density of states): 19 s on 16 vCPUs (AMD EPYC)."]}}